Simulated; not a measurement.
{"formula": "CaLaFe2O6", "space_group": "Pmn2_1", "property": "electric field gradients and quadrupole couplings", "method": {"name": "r²SCAN+U (U = 2.5 eV on Fe)", "program": "dft", "known_error": "In our tests on 74 crystals, none a known magnet or with a U, 83 quadrupole couplings lay typically 10% from the measured ones, but small ones can be far off, and in four salts with nearly degenerate d orbitals Fe's Mössbauer splittings were mostly 1.6 to 3 times too large."}, "notes": ["The gradients are for atoms at rest. Vzz is the tensor's principal value of largest size. A coupling is the size of eQVzz/h, for the isotope's tabulated quadrupole moment Q (Stone, IAEA, INDC(NDS)-0833, 2021). A site's number counts its element's sites in the structure's order.", "The gradients are those of the magnetic state, whose order, uneven filling of the orbitals or slight distortion can give a site a gradient or an asymmetry that the structure's symmetry forbids. Where it makes a site's atoms differ, the largest is given. An NQR line leaves out the hyperfine field of that order, which would split it.", "The remaining notes are on the crystal's structure and ground state.", "r²SCAN+U can choose the wrong magnetic order, or give one to a crystal that really has none."], "caution": "Some of these results are doubtful; see the notes after them.", "values": {"sites": {"Ca": {"Vzz_1e21_V_per_m2": -1.97, "asymmetry": 0.38, "isotope": "43Ca", "quadrupole_coupling_size_MHz": 1.95, "highest_NQR_line_MHz": 0.411}, "La": {"Vzz_1e21_V_per_m2": -9.72, "asymmetry": 0.56, "Vzz_axis": "at 40° to its shortest bond (to O)", "isotope": "139La", "quadrupole_coupling_size_MHz": 48.4, "highest_NQR_line_MHz": 10.0}, "Fe": {"Vzz_1e21_V_per_m2": null}, "O1": {"Vzz_1e21_V_per_m2": 7.68, "asymmetry": 0.23, "isotope": "17O", "quadrupole_coupling_size_MHz": 4.76, "highest_NQR_line_MHz": 1.41}, "O2": {"Vzz_1e21_V_per_m2": 7.89, "asymmetry": 0.13, "isotope": "17O", "quadrupole_coupling_size_MHz": 4.88, "highest_NQR_line_MHz": 1.46}, "O3": {"Vzz_1e21_V_per_m2": 7.69, "asymmetry": 0.3, "isotope": "17O", "quadrupole_coupling_size_MHz": 4.76, "highest_NQR_line_MHz": 1.4}, "O4": {"Vzz_1e21_V_per_m2": 7.85, "asymmetry": 0.02, "isotope": "17O", "quadrupole_coupling_size_MHz": 4.86, "highest_NQR_line_MHz": 1.46}}}, "structure": {"cell": {"a": 7.706, "b": 5.479, "c": 5.45}, "sites": [["Ca", "2a", 0, 0.2104, 0], ["La", "2a", 0, 0.7232, 0.4864], ["Fe", "4b", 0.2493, 0.2505, 0.4914], ["O", "2a", 0, 0.2612, 0.5667], ["O", "2a", 0, 0.7657, 0.9279], ["O", "4b", 0.2105, 0.4638, 0.2057], ["O", "4b", 0.216, 0.9698, 0.2707]], "relaxed_in": "r²SCAN+U (U = 2.5 eV on Fe)", "starting_structure": "a calculated one from the Materials Project"}, "ground_state": {"method": "r²SCAN+U", "program": "dft", "energy_above_hull_meV_per_atom": 8, "magnetic_order": "ferromagnetic", "kind_of_order_is_decided_in_this_method": false}, "notes_on_the_results": {"notes": ["In 10²¹ V/m², Vzz comes out as +0.41 (asymmetry 0.97) at Fe. That isn't given as a value, since it changes much with the k-points.", "At Ca, O1, O2, O3 and O4, a coarser mesh of k-points may change the gradient by up to a quarter, or by 0.04 × 10²¹ V/m² where it is small.", "Where the asymmetry is near 1, Vzz's sign and axis say little.", "The remaining notes are on the crystal's structure and ground state.", "The magnetic order is undecided, since the lowest states are too close to rank with confidence.", "The electrons with a U may settle in several states, and this is the lowest that a search found in this cell.", "The crystal comes out as a metal with its U, which suits insulators: a U favours moments, and an order of charges or orbitals that would open a gap can be missed."]}, "run_times": {"this_property": ["r²SCAN+U single point with electric field gradients, 2 runs (20 atoms, spin-polarised): 83 s (392 k-points) and 2.5 min (810 k-points) on 16 vCPUs (AMD EPYC)."]}}